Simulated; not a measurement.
{"formula": "La5Rh2Bi", "space_group": "I4/mcm", "property": "Bader charges", "method": {"name": "r²SCAN, with Bader's analysis of the density", "program": "our DFT code", "known_error": "In our tests on over 100 crystals, our DFT code's and VASP's mean charges of an element differed by 0.01 e in the median, and by about 0.3 e at most, in perchlorates, where our DFT code's match a calculation with all the electrons."}, "notes": ["A Bader charge is not an oxidation state: in a salt it's usually smaller, and in an alloy it also counts how the atoms share the space.", "Our own script averages the atoms' charges, and gives any maximum of the density on a bond between two like atoms of a non-metal or metalloid to those atoms.", "Electrons between the atoms, as in an electride, count as an atom's unless the density has a maximum there.", "The values leave out spin–orbit coupling."], "caution": "The crystal's structure or ground state is in some doubt; see the notes after the results.", "values": {"mean_charges_e": {"La": 1.11, "Rh": -1.9, "Bi": -1.73}, "mean_basin_volumes_Å3": {"La": 26.5, "Rh": 30.4, "Bi": 43.8}}, "structure": {"cell": {"a": 8.192, "c": 14.131}, "sites": [["La", "4c", 0, 0, 0], ["La", "16l", 0.1559, 0.6559, 0.1332], ["Rh", "8h", 0.3514, 0.8514, 0], ["Bi", "4a", 0, 0, 0.25]], "relaxed_in": "r²SCAN", "starting_structure": "a calculated one from the Alexandria database"}, "ground_state": {"method": "r²SCAN", "program": "our DFT code", "energy_above_hull_meV_per_atom": 40, "magnetic_order": "ferromagnetic", "kind_of_order_is_decided_in_this_method": false}, "notes_on_the_results": {"notes": ["The remaining notes are on the crystal's structure and ground state.", "The magnetic order is undecided, since the lowest states are too close to rank with confidence. DFT often gives a metal weak moments that the real one lacks, so this one's may not be real."]}, "run_times": {"this_property": ["Our DFT code, r²SCAN single point with Bader charges (16 atoms, 200 k-points, spin-polarised): 55 s on 16 vCPUs (AMD EPYC)."]}}